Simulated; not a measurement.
{"formula": "PdPt2", "space_group": "I4/mmm", "property": "a calculation that gave no result", "of": {"calculation": "a search for hops corrected by DFT", "settings": {"ion": "Pt", "by": "interstitial", "directions": 1}}, "method": {"name": "a search for hops corrected by DFT, for the crystal as relaxed in r²SCAN", "program": "UPET 0.3.1, and the DFT code"}, "notes": ["The remaining notes are on the crystal's structure and ground state.", "Another structure of this formula, one from our own calculations in space group P-1, lies 12 meV per atom below the crystal."], "caution": "The crystal's structure or ground state is in some doubt; see the notes after the results.", "structure": {"cell": {"a": 2.773, "c": 11.834}, "sites": [["Pd", "2a", 0, 0, 0], ["Pt", "4e", 0, 0, 0.3337]], "relaxed_in": "r²SCAN", "starting_structure": "a calculated one from the Alexandria database"}, "ground_state": {"method": "r²SCAN", "program": "dft", "energy_above_hull_meV_per_atom": 14, "magnetic_order": "ferromagnetic"}, "notes_on_the_results": {"notes": ["No barrier is given for interstitial Pt, since one candidate hop's saddle wasn't reached or wasn't sought, and the learned potential's rough energy halfway along it, 0.90 eV in this supercell, leaves open that this hop gives a lower path, once 0.61 eV is allowed for that energy's error. The search ran in the learned potential PET-OMat, in a supercell of 96 atoms that repeats every 11.1 Å, with the crystal's lattice held. The interstitial is neutral, since the crystal is a metal. As the potential relaxes it in this supercell, without DFT, the interstitial can rest in several forms. Form A is at (0.50, 0.50, 0.35), with 1 Pd at 2.40 Å and 5 Pt at 2.42 to 2.48 Å. Form B, which is 0.32 eV higher, is at (0.00, 0.00, 0.50), with 4 Pd at 2.39 Å and 2 Pt at 2.43 Å. Form C, which is 0.47 eV higher, is a pair of Pt atoms 2.33 Å apart that share one Pt site. In r²SCAN, form A is the lowest, and form C is 0.39 eV higher and form B is 0.47 eV higher. Energies are counted from the interstitial's lowest form, and the potential's values, in the same supercell, are in brackets. Those values, all of the potential's other figures below and the lengths of the hops come from structures that the potential relaxed and DFT didn't. The interstitial's hops calculated in r²SCAN are one from form A to form A, in which 2 atoms move together, by 1.97 and 1.96 Å, with its saddle at 0.42 eV (0.51); one from form A to form C, in which 3 atoms move together, by 1.96, 1.96 and 1.13 Å, at 0.43 eV (0.47); one from form A to form C, in which 2 atoms move together, by 2.02 and 1.20 Å, at 0.72 eV (0.88); one from form C to form C, in which 4 atoms move, but not in step, by 1.96, 1.92, 1.13 and 1.13 Å, at 0.72 eV (0.90); one from form A to form A, of 2.77 Å along a, at 0.73 eV (0.85); one from form A to form B, of 2.68 Å, at 0.73 eV (0.85); one from form C to form C, in which 3 atoms move, but not in step, by 1.59, 1.13 and 1.13 Å, at 0.80 eV (0.91); one from form A to form B, in which 2 atoms move together, by 1.97 and 1.96 Å, at 0.85 eV (0.92); one from form C to form B, in which 2 atoms move together, by 2.95 and 1.20 Å, at 1.08 eV (1.27). For the lowest interstitial and the form that is 0.47 eV higher, DFT's energy is that of a structure which the potential relaxed and DFT didn't. The potential's own energies, on structures that it relaxed and DFT didn't, give 0.47 eV in this supercell. Taken as they stand, DFT's give a path in the ab plane at 0.42 eV. That figure is at best an upper limit, and doesn't count as a value. For such a defect a potential can be much farther from DFT than for a simple ion in a salt. In the supercell the potential has 0.47 eV for the saddle that limits its own easiest path, and on the same structures, with no atom moved, a second potential, MACE-MPA-0, has 0.32 eV.", "The remaining notes are on the crystal's structure and ground state.", "DFT often gives a metal weak moments that the real one lacks, so this one's may not be real.", "The moments vanish in a run with spin–orbit coupling, so the magnetic order that is given may exist only without it."]}, "run_times": {"this_calculation": ["The learned potential PET-OMat, relaxations and nudged elastic bands for an interstitial's hops, then single points of the smaller cell in MACE-MPA-0 (97 atoms, at least 11 paths, minima and saddles relaxed again with 193 atoms): 80 min on 16 vCPUs (Intel Xeon).", "The learned potential PET-OMat, finite-difference Hessian to precondition DFT's steps, 12 runs (97 atoms): 44 to 96 s each on 4 vCPUs, summing to 14 min.", "r²SCAN single point, 36 runs (97 atoms, 36 k-points, spin-polarised): 4.9 to 33 min each on 16 vCPUs, summing to 9.5 h.", "Together these used 175 vCPU-hours."]}}